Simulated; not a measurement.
{"formula": "Ba3Y4O9", "space_group": "R32", "property": "quasiparticle band gap", "method": {"name": "G₀W₀ from r²SCAN, without phonons or spin–orbit coupling, but for the values that name the coupling", "program": "dft", "known_error": "In our tests on 25 oxides such as SnO₂, CaO and LaAlO₃, G₀W₀ from r²SCAN missed 12 measured band gaps by 0.4 eV on average, either way, and lay 0.3 above 13 edges of absorption."}, "notes": ["For the gap with spin–orbit coupling, each band edge is moved as the coupling moves it in r²SCAN.", "Excitons absorb light below this gap: by some tens of meV in a covalent semiconductor, by up to several tenths of an eV in an oxide, and by 1 to 4 eV where molecular ions or separate groups, such as NO₂⁻ or VO₄³⁻, hold them.", "The DFT code gives the quasiparticle levels, and our own scripts extrapolate them in plane waves and k-points and interpolate them onto a denser mesh of k-points."], "structure": {"cell": {"a": 6.096, "c": 25.438}, "sites": [["Ba", "3a", 0, 0, 0], ["Ba", "6c", 0, 0, 0.4169], ["Y", "6c", 0, 0, 0.1565], ["Y", "6c", 0, 0, 0.2819], ["O", "9d", 0.4357, 0, 0], ["O", "18f", 0.0138, 0.5694, 0.4437]], "relaxed_in": "r²SCAN", "starting_structure": "a calculated one from the Materials Project"}, "values": {"band_gap_eV": 5.23, "gap_type": "direct", "valence_top_at": "Γ", "conduction_bottom_at": "Γ", "least_direct_gap_eV": 5.23, "numerical_error_eV": 0.1, "quasiparticle_weight_at_valence_top": 0.76, "quasiparticle_weight_at_conduction_bottom": 0.84, "gap_between_the_same_states_in_r²SCAN_eV": 3.88, "gap_between_the_same_states_with_bare_exchange_eV": 12.6, "band_gap_with_spin_orbit_eV": 5.23, "least_direct_gap_with_spin_orbit_eV": 5.23}, "measured": ["Measured on Ba3Y4O9 (R3): band gap 5.59 eV (powder, diffuse reflectance)."], "ground_state": {"method": "r²SCAN", "program": "dft", "energy_above_hull_meV_per_atom": 24, "band_gap_eV": 3.88, "magnetic_order": "none"}, "notes_on_the_results": {"notes": ["On 25 k-points, with the screening and the empty bands cut off at 100 eV, G₀W₀'s gap is an unconverged 4.60 eV. Extrapolating the mesh, from 8 and 25 points, changes that by +0.01 eV. Extrapolating the basis, by runs with harder PAW files and cutoffs of up to 260 eV on a coarser mesh, and by a remainder that is fitted to higher cutoffs in small cells, changes it by +0.62 eV. The numerical error is about ±0.10 eV, mostly from the basis.", "Spin–orbit coupling changes r²SCAN's gap by under 0.02 eV.", "The remaining notes are on the crystal's structure and ground state.", "The crystal's relaxation began in space group R3 with 16 atoms in the primitive cell, and ended within 0.03 Å of the higher symmetry of space group R32."]}, "run_times": {"this_property": ["G₀W₀@r²SCAN quasiparticle energies with their ground state, 4 runs (16 atoms): from 15 s (4 k-points, 684 bands, 100 eV screening cutoff) to 55 s (4 k-points, 1,377 bands, 165 eV screening cutoff) on 4 vCPUs (AMD EPYC), summing to 2.1 min.", "G₀W₀@r²SCAN quasiparticle energies with their ground state, 2 runs (16 atoms): 37 s (25 k-points, 684 bands, 100 eV screening cutoff) and 47 s (4 k-points, 2,662 bands, 260 eV screening cutoff) on 16 vCPUs (AMD EPYC).", "r²SCAN single point with band energies (16 atoms, 32 k-points, bands at 4 k-points): 8 s on 4 vCPUs (AMD EPYC).", "r²SCAN+SOC single point with band energies (16 atoms, 32 k-points, with a search for the band edges over many further k-points): 17 s on 16 vCPUs (AMD EPYC).", "Together these used 36 vCPU-minutes."]}}